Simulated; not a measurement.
{"series": "Ions by the loss of Cl from InCl(NMe2)ₙ, in the gas", "what_changes": "the number of NMe2 ligands, n", "about": "These values are gathered from the members' own records, and the series may have further members that aren't given here. A pair of members is compared in the methods that have both. The methods disagree on it if two put it in opposite orders, each by more than any stated margin, and it's otherwise too close to tell if one is within that margin. Signs are counted likewise. A percentage is null where the mean size is within the margin. Agreement between methods doesn't show that they're right.", "quantities": [{"quantity": "the threshold at 0 K of dissociative attachment, with the electron on what is lost, in eV", "methods_and_checks": ["A threshold is the least energy that an electron has to bring for the parts at rest, with no barrier or resonance calculated, and a negative one means that the step gives out energy. Single points in PySCF, in a triple-zeta basis with diffuse functions (quadruple zeta for CCSD(T)), on ωB97X-D3(BJ) structures, with a shared spin–orbit shift and, unless the value is vertical, zero-point energy. A member may never have been made. Each ion has the lowest form that any start reached. Other isomers weren't searched for, and may lie lower. Thresholds of attachment aren't checked against measurements."], "members": [{"member": "e⁻ + InCl(NMe2) → In(NMe2) + Cl⁻", "ωB97M-V": -1.12, "PBE0-D3(BJ)": -0.99, "r²SCAN-D4": -0.93, "B2GP-PLYP-D3(BJ)": -1.15, "CCSD(T)": -1.21}, {"member": "e⁻ + InCl(NMe2)2 → In(NMe2)2 + Cl⁻", "ωB97M-V": 0.5, "PBE0-D3(BJ)": 0.41, "r²SCAN-D4": 0.25, "B2GP-PLYP-D3(BJ)": 0.47}], "agreement": {"margin": 0.05, "all methods": {"on_each_member's_sign": {"agree": 2, "disagree": 0}, "on_each_pair's_order": {"agree": 1, "disagree": 0}}, "PBE0-D3(BJ) against ωB97M-V": {"on_each_member's_sign": {"agree": 2, "disagree": 0}, "on_each_pair's_order": {"agree": 1, "disagree": 0}, "mean_difference": 0.02, "mean_absolute_difference_as_percent_of_the_mean_size": 13.6, "mean_absolute_difference_in_changes_between_members_as_percent_of_their_mean_size": 13.6}, "r²SCAN-D4 against ωB97M-V": {"on_each_member's_sign": {"agree": 2, "disagree": 0}, "on_each_pair's_order": {"agree": 1, "disagree": 0}, "mean_difference": -0.03, "mean_absolute_difference_as_percent_of_the_mean_size": 27.2, "mean_absolute_difference_in_changes_between_members_as_percent_of_their_mean_size": 27.2}, "B2GP-PLYP-D3(BJ) against ωB97M-V": {"on_each_member's_sign": {"agree": 2, "disagree": 0}, "on_each_pair's_order": {"agree": 1, "disagree": 0}, "mean_difference": -0.03, "mean_absolute_difference_as_percent_of_the_mean_size": 3.7, "mean_absolute_difference_in_changes_between_members_as_percent_of_their_mean_size": 0.0}}}, {"quantity": "the threshold at 0 K of dissociative ionisation, in eV", "methods_and_checks": ["A threshold is the least energy that an electron has to bring for the parts at rest, with no barrier or resonance calculated, and a negative one means that the step gives out energy. Single points in PySCF, in a triple-zeta basis with diffuse functions (quadruple zeta for CCSD(T)), on ωB97X-D3(BJ) structures, with a shared spin–orbit shift and, unless the value is vertical, zero-point energy. A member may never have been made. Each ion has the lowest form that any start reached. Other isomers weren't searched for, and may lie lower. The check that follows covers only the members that are marked as within it. On 16 measured thresholds of dissociative ionisation (of halomethanes, three hydrides and three carbonyls), ωB97M-V is off by a mean of 0.25 eV (2.1%), which passes the limit of 3% that was set beforehand, as do its trends."], "members": [{"member": "e⁻ + InCl(NMe2) → In(NMe2)⁺ + Cl + 2 e⁻", "ωB97M-V": 9.32, "PBE0-D3(BJ)": 9.28, "r²SCAN-D4": 9.41, "B2GP-PLYP-D3(BJ)": 9.23, "CCSD(T)": 9.27}, {"member": "e⁻ + InCl(NMe2)2 → In(NMe2)2⁺ + Cl + 2 e⁻", "note": "The methods disagree on the spin of In(NMe2)2⁺: the triplet is lower in r²SCAN-D4, by up to 0.07 eV. The relaxed In(NMe2)2⁺ is taken as the singlet in every method.", "ωB97M-V": 10.46, "PBE0-D3(BJ)": 10.34, "r²SCAN-D4": 10.37, "B2GP-PLYP-D3(BJ)": 10.31}], "agreement": {"margin": 0.05, "all methods": {"on_each_member's_sign": {"agree": 2, "disagree": 0}, "on_each_pair's_order": {"agree": 1, "disagree": 0}}, "PBE0-D3(BJ) against ωB97M-V": {"on_each_member's_sign": {"agree": 2, "disagree": 0}, "on_each_pair's_order": {"agree": 1, "disagree": 0}, "mean_difference": -0.08, "mean_absolute_difference_as_percent_of_the_mean_size": 0.8, "mean_absolute_difference_in_changes_between_members_as_percent_of_their_mean_size": 7.0}, "r²SCAN-D4 against ωB97M-V": {"on_each_member's_sign": {"agree": 2, "disagree": 0}, "on_each_pair's_order": {"agree": 1, "disagree": 0}, "mean_difference": 0.0, "mean_absolute_difference_as_percent_of_the_mean_size": 0.9, "mean_absolute_difference_in_changes_between_members_as_percent_of_their_mean_size": 15.8}, "B2GP-PLYP-D3(BJ) against ωB97M-V": {"on_each_member's_sign": {"agree": 2, "disagree": 0}, "on_each_pair's_order": {"agree": 1, "disagree": 0}, "mean_difference": -0.12, "mean_absolute_difference_as_percent_of_the_mean_size": 1.2, "mean_absolute_difference_in_changes_between_members_as_percent_of_their_mean_size": 5.3}}}, {"quantity": "the threshold at 0 K of dissociative attachment, with the electron on what remains, in eV", "methods_and_checks": ["A threshold is the least energy that an electron has to bring for the parts at rest, with no barrier or resonance calculated, and a negative one means that the step gives out energy. Single points in PySCF, in a triple-zeta basis with diffuse functions (quadruple zeta for CCSD(T)), on ωB97X-D3(BJ) structures, with a shared spin–orbit shift and, unless the value is vertical, zero-point energy. A member may never have been made. Each ion has the lowest form that any start reached. Other isomers weren't searched for, and may lie lower. Thresholds of attachment aren't checked against measurements."], "members": [{"member": "e⁻ + InCl(NMe2) → In(NMe2)⁻ + Cl", "ωB97M-V": 2.35, "PBE0-D3(BJ)": 2.3, "r²SCAN-D4": 2.34, "B2GP-PLYP-D3(BJ)": 2.27, "CCSD(T)": 2.18}, {"member": "e⁻ + InCl(NMe2)2 → In(NMe2)2⁻ + Cl", "ωB97M-V": 2.03, "PBE0-D3(BJ)": 2.01, "r²SCAN-D4": 1.93, "B2GP-PLYP-D3(BJ)": 1.98}], "agreement": {"margin": 0.05, "all methods": {"on_each_member's_sign": {"agree": 2, "disagree": 0}, "on_each_pair's_order": {"agree": 1, "disagree": 0}}, "PBE0-D3(BJ) against ωB97M-V": {"on_each_member's_sign": {"agree": 2, "disagree": 0}, "on_each_pair's_order": {"agree": 1, "disagree": 0}, "mean_difference": -0.035, "mean_absolute_difference_as_percent_of_the_mean_size": 1.6, "mean_absolute_difference_in_changes_between_members_as_percent_of_their_mean_size": 9.4}, "r²SCAN-D4 against ωB97M-V": {"on_each_member's_sign": {"agree": 2, "disagree": 0}, "on_each_pair's_order": {"agree": 1, "disagree": 0}, "mean_difference": -0.055, "mean_absolute_difference_as_percent_of_the_mean_size": 2.5, "mean_absolute_difference_in_changes_between_members_as_percent_of_their_mean_size": 28.1}, "B2GP-PLYP-D3(BJ) against ωB97M-V": {"on_each_member's_sign": {"agree": 2, "disagree": 0}, "on_each_pair's_order": {"agree": 1, "disagree": 0}, "mean_difference": -0.065, "mean_absolute_difference_as_percent_of_the_mean_size": 3.0, "mean_absolute_difference_in_changes_between_members_as_percent_of_their_mean_size": 9.4}}}]}